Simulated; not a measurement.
{"formula": "Rb2Zn2Si8O19", "space_group": "C2", "property": "relaxed structure and formation energy", "method": {"name": "r²SCAN", "program": "dft", "known_error": "On oxides and halides in our tests, it missed measured formation enthalpies by 0.07 eV per atom and volumes by 1% on average. Its competing phases and elements may have used any of our builds. Put on one zero, their energies agreed within 0.13 meV per atom in nine of ten, but about one magnetic run in fifty ended in another state."}, "notes": ["A learned potential took the relaxation's first steps, and DFT finished it. No distortion of lower symmetry was looked for, except any that an order of spins or orbitals brings, so the crystal may be unstable against one.", "The hull is built from a list of measured and predicted phases of these elements, in the same method. Most of those were relaxed by a learned potential and then loosely by DFT, which in a few left the potential's cell as it was.", "A label such as Si1 counts that element's sites, in the structure's order.", "The formation energy is relative to bcc Rb, hcp Zn, diamond Si and O₂ molecules.", "Our list of phases has no other structure of this formula, so none was compared.", "The gap in r²SCAN is typically 20 to 30% too narrow, by our tests."], "values": {"formation_energy_eV_per_atom": -2.787, "energy_above_hull_meV_per_atom": 1, "cohesive_energy_eV_per_atom": 5.88, "band_gap_eV": 4.95, "gap_is_direct": false, "least_direct_gap_eV": 5.11, "density_g_per_cm3": 3.23, "volume_Å3_per_atom": 13.75, "magnetic_order": "none", "dimensions_of_bonding": 3, "is_polar": true, "nearest_neighbours_Å": {"Si–O": 1.59, "Zn–O": 1.9, "Rb–O": 2.93}, "neighbours": {"Rb": "10 O at 2.93 to 3.51 Å and 1 Zn at 3.43 Å [1 more O at 3.79 Å]", "Zn": "4 O at 1.90 to 2.02 Å [ZnO₄ tetrahedron, angles 103 to 124°]", "Si1, Si2, Si3 and Si4": "4 O at 1.59 to 1.65 Å [SiO₄ tetrahedron, angles 103 to 113°]", "O1": "2 Si at 1.65 Å (150° apart) and 2 Rb at 2.99 Å", "O2, O4 and O9": "2 Si at 1.61 to 1.64 Å (152 to 160° apart) and 1 Rb at 2.93 to 3.12 Å", "O3, O6 and O7": "2 Si at 1.60 to 1.63 Å (137 to 151° apart)", "O5 and O10": "1 Si at 1.59 Å, 1 Zn at 1.90 to 1.92 Å (Si–O–Zn 127 to 134°) and 2 Rb at 2.94 to 3.18 Å", "O8": "1 Si at 1.63 Å, 2 Zn at 2.00 and 2.02 Å and 2 Rb at 3.10 and 3.51 Å"}, "shortest_distances_of_other_pairs_Å": {"Si–Si": 3.02, "Zn–Si": 3.14, "Zn–Zn": 3.41, "Rb–Si": 3.55}, "lowest_mixture_of_other_formulas": [{"formula": "Rb2ZnSi4O10", "space_group": "P2_12_12_1", "share_of_atoms": 0.548, "formation_energy_eV_per_atom": -2.752, "structure_is_by_analogy": true}, {"formula": "SiO2", "space_group": "P3_221", "share_of_atoms": 0.339, "formation_energy_eV_per_atom": -3.021, "structure_is_from": "the Materials Project"}, {"formula": "Zn2SiO4", "space_group": "R-3", "share_of_atoms": 0.113, "formation_energy_eV_per_atom": -2.263, "structure_is_from": "the Materials Project"}], "energy_above_that_mixture_meV_per_atom": 1}, "structure": {"cell": {"a": 13.892, "b": 5.143, "c": 12.504, "beta": 107.36}, "sites": [["Rb", "4c", 0.129, 0, 0.1509], ["Zn", "4c", 0.2008, 0.0213, 0.911], ["Si", "4c", 0.0003, 0.6659, 0.3329], ["Si", "4c", 0.0736, 0.5178, 0.9239], ["Si", "4c", 0.1275, 0.1746, 0.43], ["Si", "4c", 0.2008, 0.9201, 0.6572], ["O", "2a", 0, 0.6019, 0], ["O", "4c", 0.0142, 0.6359, 0.7996], ["O", "4c", 0.0432, 0.3994, 0.3967], ["O", "4c", 0.0803, 0.9001, 0.3753], ["O", "4c", 0.0856, 0.2101, 0.9231], ["O", "4c", 0.1036, 0.7323, 0.6424], ["O", "4c", 0.1691, 0.1512, 0.5643], ["O", "4c", 0.1811, 0.6697, 0.9686], ["O", "4c", 0.2166, 0.2371, 0.3761], ["O", "4c", 0.246, 0.0247, 0.7815]], "relaxed_in": "r²SCAN", "before_relaxation": {"source": "a guess, made by putting other elements into another crystal's structure, and relaxing or resizing it with learned potentials", "space_group": "C2", "cell": {"a": 13.93, "b": 5.154, "c": 12.513, "beta": 107.22}, "sites": [["Rb", "4c", 0.1302, 0, 0.1514], ["Zn", "4c", 0.2004, 0.0192, 0.9119], ["Si", "4c", 0.0015, 0.6698, 0.3325], ["Si", "4c", 0.0736, 0.5166, 0.9243], ["Si", "4c", 0.1287, 0.1774, 0.43], ["Si", "4c", 0.1991, 0.9167, 0.6566], ["O", "2a", 0, 0.6028, 0], ["O", "4c", 0.0147, 0.6351, 0.7999], ["O", "4c", 0.0482, 0.4094, 0.3984], ["O", "4c", 0.0788, 0.9096, 0.3718], ["O", "4c", 0.0859, 0.2096, 0.9248], ["O", "4c", 0.1019, 0.7297, 0.6409], ["O", "4c", 0.1683, 0.1477, 0.5639], ["O", "4c", 0.1812, 0.6671, 0.9683], ["O", "4c", 0.2189, 0.234, 0.3773], ["O", "4c", 0.2437, 0.0206, 0.7808]]}}, "notes_on_the_results": {"notes": ["Through its 4 O, Zn shares corners with 2 Zn (Zn–O–Zn 116°) and 4 Si. Through their 4 O, Si1 and Si3 each share corners with 4 Si (Si–O–Si 137 to 160°). Through its 4 O, Si2 shares corners with 3 Zn and 2 Si (Si–O–Si 150 to 152°). Through its 4 O, Si4 shares corners with 1 Zn and 3 Si (Si–O–Si 137 to 156°). That count leaves out Rb.", "The relaxed crystal is itself among the listed phases, one built by analogy with a form of K₂Zn₂Si₈O₁₉.", "No moments survive from a start with parallel spins.", "The band gap is indirect, from a point near k = (0.89, 0.37, −0.47) to Γ. The least direct gap lies at Γ. Here k is in the reciprocal axes of the conventional cell."]}, "run_times": {"relaxation_and_ground_state": ["The learned potential PET-MAD, first guess at the structure, which DFT may not use (31 atoms): 18 s on 4 vCPUs (Intel Xeon).", "r²SCAN single point, 2 runs (31 atoms): 12 s (30 k-points, spin-polarised) and 15 s (98 k-points) on 16 vCPUs (Intel Xeon).", "r²SCAN relaxation (31 atoms, 30 k-points, 5 steps): 9 s on 16 vCPUs (AMD EPYC).", "r²SCAN single point with band energies, 2 runs (31 atoms, 30 k-points): 7 s (bands at 14 k-points) and 36 s (bands at 52 k-points) on 16 vCPUs.", "Together these used 22 vCPU-minutes."]}}